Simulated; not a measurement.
{"formula": "LaCuMgFeO6", "space_group": "Pc", "property": "surface energy and band edges", "of": {"face": "(1 1 1)", "terminations": ["2 O, with 2 O at 0.24 Å and O at 0.50 Å beneath it as cut", "3 O, with O at 0.17 Å beneath it as cut"]}, "method": {"name": "r²SCAN on a slab", "program": "dft"}, "notes": ["The cut breaks 11.3 La–O (2.44 to 3.01 Å), 5.0 Cu–O (2.20 to 2.28 Å), 5.0 Fe–O (1.87 to 1.92 Å) and 3.8 Mg–O (2.16 to 2.20 Å) bonds per nm², for the two new faces together.", "The slab's two sides differ, so its energy and stress are their means, and any pair of numbers is in the order of the terminations.", "The slab is bare and stoichiometric. A learned potential (PET-OMat) chose its cut and starting positions, from which r²SCAN relaxed it, with its middle held.", "The remaining notes are on the crystal's structure and ground state.", "r²SCAN binds monovalent Cu in oxides too weakly against divalent Cu and the metal, by about 0.1 eV for each Cu atom in our test against measurement. So it makes Cu₂O unstable against CuO and Cu, though the real one is stable.", "r²SCAN can choose the wrong magnetic order, or give one to a crystal that really has none."], "caution": "Some of these results are doubtful; see the notes after them.", "structure": {"cell": {"a": 5.151, "b": 5.315, "c": 9.368, "beta": 123.4}, "sites": [["La", "2a", 0, 0.2164, 0], ["Cu", "2a", 0.2421, 0.2442, 0.7491], ["Mg", "2a", 0.4528, 0.3064, 0.4957], ["Fe", "2a", 0.7417, 0.2567, 0.2518], ["O", "2a", 0.0365, 0.4899, 0.8118], ["O", "2a", 0.0922, 0.0538, 0.3064], ["O", "2a", 0.4296, 0.4921, 0.1982], ["O", "2a", 0.4907, 0.0386, 0.6898], ["O", "2a", 0.5831, 0.293, 0.0255], ["O", "2a", 0.8261, 0.2369, 0.472]], "relaxed_in": "r²SCAN", "starting_structure": "a calculated one from the Alexandria database", "slab": {"atoms": 240, "thickness_A": 16.1, "surface_cell": {"a": 10.77, "b": 14.8, "gamma": 88.8}}}, "values": {"mean_surface_energy_J_per_m2": null, "ionisation_energy_eV": null, "electron_affinity_eV": null}, "ground_state": {"method": "r²SCAN", "program": "dft", "energy_above_hull_meV_per_atom": 81, "magnetic_order": "antiferromagnetic"}, "notes_on_the_results": {"notes": ["Those differ slightly, which adds to the error of any difference between the runs, and can by itself fail a check.", "The slab, or the cell that it's set against, may not have kept the crystal's state of spins and orbitals, since the slab has under a quarter of that cell's gap. So its figures are unreliable, and none is given as a value.", "In r²SCAN+U (U = 2.5 eV on Fe) the crystal has a gap of 0.22 eV. Here it's relaxed and cut without the U, which our slabs keep only for closed shells, or for magnets with a clear gap. The slab's d or f electrons may still have settled in other orbitals than the crystal's, which isn't checked directly.", "The remaining notes are on the crystal's structure and ground state.", "In rougher runs, whose k-points may differ, another magnetic order lies only 3.5 meV per Cu or Fe atom above the one that is given, and has a gap in r²SCAN that is about 0.3 eV narrower.", "Without a U, the gap in r²SCAN of a compound with moments on an open d shell can be several times too narrow."], "on_the_method": {"known_error": "None applies, since it gives no value."}}, "run_times": {"this_property": ["The learned potential PET-OMat, first guess at the structure, which DFT may not use (40 atoms): 11 s on 4 vCPUs (Intel Xeon).", "The learned potential PET-OMat, screening and relaxations of candidate slabs, 5 runs: from 7 s (at most 96 atoms) to 10 min (at most 200 atoms, 11 faces) on 16 vCPUs (AMD EPYC), summing to 17 min.", "r²SCAN single point, 20 runs (spin-polarised): from 57 s (40 atoms, 90 k-points) to 18 min (240 atoms, 6 k-points, cell with vacuum) on 16 vCPUs, summing to 2.1 h.", "r²SCAN single point, 6 runs (spin-polarised, cell with vacuum): from 5.0 min (120 atoms, 66 k-points) to 24 min (240 atoms, 24 k-points) on 32 vCPUs, summing to 71 min.", "r²SCAN relaxation in a fixed cell, 10 runs (spin-polarised, cell with vacuum): from 4.5 min (120 atoms, 9 k-points, 8 steps) to 15 min (80 atoms, 28 k-points, 11 steps) on 16 vCPUs, summing to 1.7 h.", "r²SCAN relaxation in a fixed cell, 4 runs (spin-polarised, cell with vacuum): from 7.0 min (240 atoms, 6 k-points, 5 steps) to 25 min (240 atoms, 12 k-points, 5 steps) on 32 vCPUs, summing to 52 min.", "r²SCAN single point with band energies (240 atoms, 24 k-points, bands at 14 k-points, spin-polarised, cell with vacuum): 19 min on 32 vCPUs (AMD EPYC).", "r²SCAN single point with band energies, 5 runs (spin-polarised): from 16 s (40 atoms, 48 k-points, bands at 1 k-point) to 17 min (160 atoms, 9 k-points, bands at 14 k-points, cell with vacuum) on 16 vCPUs, summing to 45 min.", "HSE06 single point with band energies (40 atoms, 16 k-points, bands at 3 k-points, spin-polarised): 2.4 min on 16 vCPUs (Intel Xeon).", "HSE06 single point, 3 runs (spin-polarised, cell with vacuum): from 8.4 min (80 atoms, 8 k-points) to 33 min (120 atoms, 4 k-points) on 16 vCPUs, summing to 55 min.", "r²SCAN relaxation in a fixed cell (120 atoms, 9 k-points, spin-polarised, cell with vacuum, 12 steps): 3.8 h on 16 vCPUs (Intel Xeon).", "Together these used 228 vCPU-hours.", "These runs were for 6 cuts of its faces together."]}}